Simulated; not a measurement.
{"formula": "Ca3Pt3Ga8", "space_group": "Immm", "property": "orbital make-up of the electronic states", "method": {"name": "r²SCAN, with Löwdin's projections of the states", "program": "our DFT code", "known_error": "In our tests on 61 crystals, our DFT code and VASP agreed within 0.05 eV on a centre and 1 point on a share nine times in ten, but another choice of orbitals often changes a share by 10 to 60% of itself, and typically moves a centre by 0.1 eV, or by 0.3 for an early metal's d and 0.7 for a metal's p."}, "notes": ["Our DFT code projects the states on free atoms' orbitals, made orthogonal by Löwdin's method, and our own script averages over energy, so counts and shares are approximate.", "A shell's centre is the mean energy of the middle 80% of its filled states, over all its element's atoms, and its marks are the means around their 10% and 90% points. Its count includes its share of the bonds, so a formally empty shell has one too.", "Energies are from the Fermi level, and states are counted down to −12 eV, or −17 for Ga 4s and Ga 4p. A shell may have gaps between its marks, so its centre is a mean and needn't be a level. Weight in a distant band can pull a mark far out, and the centre too.", "Densities of states are of both spins, and are converged to about 5%, except beside narrow peaks and in dips. Those at the Fermi level are averaged over about 0.1 eV, so beside a steep edge they take in its tail.", "The rest of the states lies in shells that aren't named, such as most elements' outer s, or in no orbital, as between the atoms. Most metals' empty p shells aren't projected on, so their neighbours' counts and shares take in part of that weight.", "The empty d shell of Ca is projected on for the shares, and not for the counts.", "The d shell of Ca is wide enough to take in part of the neighbours' states, so its weight at the Fermi level can be too high.", "These states are calculated without spin–orbit coupling, which would split Pt 5d."], "structure": {"cell": {"a": 4.243, "b": 9.863, "c": 12.497}, "sites": [["Ca", "2a", 0, 0, 0], ["Ca", "4i", 0, 0, 0.3286], ["Pt", "2d", 0.5, 0, 0.5], ["Pt", "4h", 0, 0.2407, 0.5], ["Ga", "8l", 0, 0.2845, 0.1219], ["Ga", "8l", 0, 0.3657, 0.3228]], "relaxed_in": "r²SCAN", "starting_structure": "a calculated one from the Alexandria database"}, "values": {"filled_shells": {"Pt 5d": {"electrons_per_atom": 9.1, "centre_eV": -3.52, "lower_mark_eV": -5.3, "upper_mark_eV": -1.9}, "Ga 4s": {"electrons_per_atom": 1.1, "centre_eV": -6.74, "lower_mark_eV": -9.7, "upper_mark_eV": -2.0}, "Ga 4p": {"electrons_per_atom": 2.4, "centre_eV": -3.36, "lower_mark_eV": -7.9, "upper_mark_eV": -0.6}}, "states_at_the_fermi_level_per_eV_per_atom": 0.31, "mean_states_per_eV_per_atom_in_ranges_from_the_fermi_level": {"−1.5 to 0 eV": 0.42, "−0.3 to 0 eV": 0.3, "0 to 0.3 eV": 0.3, "0 to 1.5 eV": 0.28}, "shares_at_the_fermi_level_percent": {"Ga 4p": 54, "Ca 3d": 16, "Pt 5d": 15, "Ga 4s": 7, "the rest": 8}, "states_at_the_fermi_level_per_eV_per_atom_of_its_element": {"Ca 3d": 0.23, "Pt 5d": 0.22, "Ga 4s": 0.036, "Ga 4p": 0.29}}, "ground_state": {"method": "r²SCAN", "program": "our DFT code", "energy_above_hull_meV_per_atom": 58, "magnetic_order": "none"}, "notes_on_the_results": {"notes": ["Within 1.5 eV of the Fermi level the density of states, per eV and atom and averaged over about 0.1 eV, is highest (0.48) at −0.95 eV. Within 1.5 eV of the Fermi level it is lowest (0.21) at +0.60 eV.", "The remaining notes are on the crystal's structure and ground state.", "Another structure of this formula, one from Alexandria in space group C2/m, lies 29 meV per atom below the crystal."]}, "run_times": {"this_property": ["Our DFT code, r²SCAN single point with density of states, 2 runs (14 atoms, 9×9×9 k-mesh, 17×17×17 k-mesh for the density of states): 4.4 to 4.8 min each on 16 vCPUs (Intel Xeon).", "Of these, the runs added for the analysis of the shells (methods run: r²SCAN) used 70 vCPU-minutes.", "Of these, the runs added for the analysis of the Fermi level (methods run: r²SCAN) used 77 vCPU-minutes.", "A calculation may also rest on runs that weren't added for it."]}}